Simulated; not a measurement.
{"formula": "La2ZnNiO6", "space_group": "C2/m", "property": "lattice thermal conductivity", "of": {"temperature_K": 300}, "method": {"name": "harmonic phonons by finite displacements in r²SCAN+U", "program": "Our DFT code for the forces and phonopy 4.13 for the interpolation, with our own scripts for the force constants and sums", "known_error": "In our tests of r²SCAN, 11 of 136 crystals with a measured structure had an imaginary mode, and in 7 crystals whose lowest mode was at 20i to 73i cm⁻¹, VASP's lay within 9 cm⁻¹ of it."}, "notes": ["Wavevectors q are in the reciprocal axes of the conventional cell.", "The remaining notes are on the crystal's structure and ground state.", "In a compound of low-spin Fe, Co or Ni without moments, the gap in r²SCAN+U can be too wide as well as too narrow."], "structure": {"cell": {"a": 9.423, "b": 5.426, "c": 5.522, "beta": 125.44}, "sites": [["La", "4i", 0.2491, 0, 0.7453], ["Zn", "2a", 0, 0, 0], ["Ni", "2d", 0, 0.5, 0.5], ["O", "4i", 0.2601, 0, 0.1945], ["O", "8j", 0.0357, 0.2581, 0.2974]], "relaxed_in": "r²SCAN+U (U = 2.4 eV on Ni)", "starting_structure": "a calculated one from the Alexandria database"}, "values": {"conductivity_W_per_m_K": null}, "ground_state": {"method": "r²SCAN+U", "program": "our DFT code", "energy_above_hull_meV_per_atom": 2, "magnetic_order": "none"}, "notes_on_the_results": {"notes": ["No conductivity was calculated, since the Boltzmann equation needs every phonon to be real.", "There are imaginary modes at 1 of the 6 wavevectors that were calculated. The lowest calculated mode is 17i cm⁻¹ at the zone-boundary point q = (1, 0, 0). It has 63% of its kinetic energy on La and 37% on O, and moves the atoms mostly along b. O moves furthest. So the crystal would probably distort at 0 K, unless zero-point motion prevents it. Heat can make such a structure stable, which harmonic phonons can't show. The interpolation between the waves goes down to 31i cm⁻¹, which may be its own error."]}, "run_times": {"this_property": ["Our DFT code, r²SCAN+U single point, 23 runs (10 atoms, 6×6×6 k-mesh): 16 to 32 s each on 4 vCPUs (AMD EPYC), summing to 10 min.", "Our DFT code, r²SCAN+U single point, 62 runs (20 atoms, 108 k-points): 14 to 21 s each on 16 vCPUs (AMD EPYC), summing to 17 min.", "Our DFT code, r²SCAN+U DFPT permittivity and Born charges with their ground state (10 atoms, 5×5×5 k-mesh, further k-points of its own for the field's response): 59 s on 16 vCPUs (AMD EPYC).", "phonopy, phonon spectrum and thermal properties from given force constants (10 atoms): 6 s on 4 vCPUs (Intel Xeon).", "phonopy, phonon density of states from given force constants (10 atoms): 3 s on 4 vCPUs (Intel Xeon).", "Together these used 5.6 vCPU-hours."]}}